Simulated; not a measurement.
{"film": "HfSi", "face": "HfSi(210)", "precursor": "HfCl4", "co_reactants": ["SiH2Cl2"], "about": "A calculated cycle of thermal atomic layer deposition (ALD), in growth on one face of the film itself, so it says nothing of nucleation on another material. Its values are calculated, and use a measurement only where they say so. The precursor and the process may never have been tried, and volatility wasn't calculated. * marks an adsorbed species, (g) a gas and (s) a solid. Formulas show which atoms are joined, and no multiple bonds.", "caveat": "In rev-vdW-DF2's tests of this slab with Cl, CO and an adatom, a finer k-mesh than the energies' moved an energy of adsorption by up to 0.004 eV (0.2%), a wider cell (where the site was the same) by 0.009 eV (0.5%), and more held layers by 0.07 eV (4.1%), where the percentages are of those energies' mean size.", "series": ["Thermal ALD on HfSi(210) with SiH2Cl2, in which the metal's precursor changes", "Thermal ALD on HfSi(210) from HfCl4, in which the co-reactant changes", "Thermal ALD from HfCl4 and SiH2Cl2, in which the film or its face changes"], "conditions": "HfCl4 at 10 Pa for 2 s, then SiH2Cl2 at 100 Pa for 10 s, each followed by 5 s in vacuum.", "method": {"slab": "The slab was cut from the crystal at rev-vdW-DF2's lattice (a = 6.878, b = 3.778, c = 5.234 Å), and is 6.0 Å thick, with its lowest 42% of atoms held and Si outermost. In rev-vdW-DF2 it had the lowest surface energy of 39 endings of 9 low-index faces that aren't polar, each in its smallest cell, at chemical potentials midway between those of the film's equilibria with its two neighbouring solids.", "dft": "Plane-wave PAW DFT in our DFT code. Each adsorbed fragment and each step was calculated alone on a slab about 11 to 14 Å wide. Learned potentials proposed poses and paths, and rev-vdW-DF2 gave the structures and the adsorbates' harmonic vibrations. r²SCAN+rVV10, optB88-vdW and RPBE are single points on those. optB88-vdW is close kin to rev-vdW-DF2, so their agreement shows little. RPBE has no dispersion, and can leave a molecule unbound on those structures, which acts as a false barrier to its landing, so its kinetics means little for bulky precursors.", "network": "The steps were listed by rule: the loss of each ligand, the scissions of small fragments, chosen transfers of H and of ligands, and the ways to volatile products. A step outside that list may be faster. A metal complex or silane that any of our cycles doses is taken only in the pose in which it lands, even where a step makes it on the face. Some have a form that is lower by 0.2 to about 2 eV, so such a step can be far too slow.", "rates": "Harmonic transition-state theory, on the adsorbates' own modes less a saddle's lowest, with those under 50 cm⁻¹ raised to that, and ideal gases with their full entropy. There's no tunnelling, and equivalent paths count once. Diffusion and a molecule's landing in its adsorbed state are assumed to have no barrier. An atom joins or leaves a solid, with no barrier, as a bare adatom. On a flat face a lone one usually lies well above the solid, so the last ligand may leave more easily at a real step or island. A metal atom can also do so with one of the face's O, as at a kink, and in a further run with one halogen. Either can give etching, which may or may not be real. Where DFT's layers of a compound film's own elements, or of Al or Zn, gather into islands, atoms also pass straight between those and the solids, which can speed etching as well as growth, though a step's values are a lone adatom's. Other atoms first have to leave theirs.", "simulation": "Our own mean-field rate equations, with 15 sites a nm² and nothing fitted to measurements, ran from the clean face for up to 100 cycles. Residues can go on building up for thousands, so even a growth that isn't marked as still changing may later fall, or stop. By-products never return, one with a metal, Si or B but no C or H leaves no faster than its vapour pressure in that functional allows (where it isn't also a reactant, and the calculated solids and 100 Pa of O2 can make it up; RPBE's is often many powers of ten above the others', and can give false etching), and the face keeps its structure. In a cycle, residues stay on top and block the face, and a solid that their chemical potentials favour is only noted. The precursor was also run by itself, on the steps that all its cycles on this face share, and once more with its metal's carbides, nitrides, oxides and phosphides free to grow and one atomic layer of the film within reach. Any carbon of its own can also become graphite, with no barrier, in a third such run, and in no other. In those three its own O, and its N except on a nitride, are crowded as its other fragments are. No other solid has a surface of its own, so the model can miss the growth of an oxide that ends a real window. The cycles ended sooner only where they repeated exactly, or were very slow to integrate. Any others are marked as still changing if their deposit varied by over 5% plus 0.005 atoms a nm² in the last 30, unless they swing. A swing's mean can depend on the time steps. The metal and each calculated compound of the film's two elements can grow, with no barrier to nucleation or to mixing, though a bare metal atom reaches a compound only through its pure solid, and one atomic layer of the earlier film can react in each cycle, or in the whole of a reactant's run by itself. Many windows rest on that depth. Si or B that nothing takes up stays adsorbed, so its dose limits itself by assumption. Bare foreign adatoms that are under 1e-20 a site name no solid, unless the face also holds islands of them, or bare carbon chains.", "crowding": "A fragment's binding weakens as in DFT's layers of it, or of one with the same two or more atoms other than H, and steeply beyond the densest, which a small cell can make too sharp for a large ligand. Any other, and NH3, is raised by the layer's spreading pressure times its van der Waals footprint, and if it's volatile by at most its binding. Any attraction in DFT's layers is left out, unless single atoms gather into islands. A gas with a calculated vapour pressure counts as volatile above 1e-4 Pa, a sharp switch that can itself start or stop the growth. Only this cycle's own layers lend their curves, so another cycle on this face may crowd the same fragment differently. A molecule that may lie on top of the layer takes almost no room, so one that evaporates slowly can pile up past a layer. A metal complex's saddle is raised as its reactants are, and any other by the mean of its two sides. There are no hydrogen bonds between unlike species, so NH3 and H2O are hindered too much. In 5678 of our rev-vdW-DF2 calculations of a fragment or a saddle in a layer of another, made after this rule was chosen, the mean rise was 0.52 eV, and 0.80 eV by this rule, whose mean error was 0.50 eV (77% of the rises' mean size). 40% of those layers were of O, CO, Cl or F, and 75% on pure metals. A full layer can jam, since a step's products need their whole size in it, which can give a false lack of growth. Growth can be very sensitive to those sizes: making one residue 7% smaller cut one cycle's a hundredfold, and giving fragments that differ only in H their own sizes, in place of one, moved some onsets by over 200 K, in several functionals alike. The model also assumes that H crowds only H, that bare metal atoms crowd only each other, that a co-reactant's own O, N, halogen, Si, B, Al or Zn species crowd only each other (but for O beside a halide or oxide precursor), and that all the rest crowd each other. In DFT's layers those groups do crowd each other. The assumption stands in for a real layer's defects and for reactions on top of it, so the groups' amounts can add up to more than a real face holds. One further run has a single group."}, "checks_against_measurements": ["This model missed our pass mark against published processes (70% of each outcome right, and temperatures within 50 K, better than guessing their median and 75% in order). So did an earlier version, whose cases guided its changes. It ran at its own doses, on flat faces, and is fitted to no case, but wasn't built blind to any. Growth counted, self-limited or not, at any temperature that the paper tried, unless one foreign solid stayed favoured. The figures are rev-vdW-DF2's. Its new cases are too few for a pass. Of 6 processes that grew the metal, it grew it in 3, but all of those are just old cases with one more dose. In 6 that grew an oxide or a nitride, it grew no metal, but nothing else either. For 7 precursors, its temperatures of decomposition were a mean 219 K from the published ones (42% of the absolute temperature; +162 K with its sign), or 120 K (23%; +40 K) if their carbon can become graphite, against 85 K for guessing their median. Many of the published ones are only upper bounds, and one is disputed. On the old cases, which are no test of the changes, it grew the metal in 19 of the 24 that did (RPBE in 4, and rev-vdW-DF2 in 2 if every adsorbate crowds every other), and wrongly in 3 of the 11 that didn't. It was off by 78 K (16%; +58 K) in 18 lowest reported temperatures of growth, against 47 K for guessing, and by 267 K (50%; +255 K) in 8 of decomposition, or 126 K (24%; +37 K) with graphite, against 86 K. Temperatures outside 50 to 650 °C count as those ends, and without graphite 9 of the 15 precursors didn't decompose below 650 °C. Most of the processes that grew the metal burn the ligands of Ru, Rh or Ir, and none confirms the model's growth from a chloride, or of a silicide or an aluminide.", "The model also missed our pass mark on published processes for Co, Cu, Ni, Pt, W and four nitrides, with no silicide or aluminide among them. They were listed beforehand, but the model was then changed after runs on closely related cycles, and a few weren't calculated. In rev-vdW-DF2 it grew the metal in 13 of 15 that did (7 if every adsorbate crowds every other, and 4 in RPBE), though two of those were only a Cu precursor's own decomposition. The count stayed at 13 until more of nitrogen's steps were added, which made it 14, but that came after these results had been seen, so the gain is no test. It grew the metal in just 2 of 12 more that had been set aside as poorer tests. It grew a conducting nitride in 2 of 10 that did, and only from 450 °C. Of 28 that gave an oxide, another nitride or nothing, it wrongly grew the conductor in 11 (4 with that crowding), and nothing in 14. With O₂ or O₃ as the only co-reactant, all 12 processes of Co, Cu, Ni and W really gave oxides, but it gave the metal in 7. It was off by a mean 122 K (23% of the absolute temperature; +89 K with its sign) in 11 lowest reported temperatures of growth, most of all on the nitrides, against 79 K for guessing their median. In 11 temperatures of decomposition, many only bounds and none on Cu or Ni, it was off by 264 K (51%; +264 K), or 135 K (26%; +84 K) with graphite, against 66 K. Those figures count as 650 °C the 2 that didn't grow below that, and the 7 that didn't decompose (1 with graphite).", "Against the tabulated enthalpies of 26 whole reactions of 12 precursors (halides, carbonyls and RuO₄), for each molecule of precursor, the mean absolute error was 1.57 eV (47% of the mean size) in rev-vdW-DF2, 1.59 (47%) in r²SCAN+rVV10, 1.94 (57%) in optB88-vdW and 1.76 (52%) in RPBE. Every one was too far uphill in every method, so the methods' spread doesn't show this error. VASP repeated three of them in all but RPBE, and was a further 0.05 to 0.36 eV uphill (2% to 13% of the error). In rev-vdW-DF2, 93 differences between them of over 0.3 eV (5.1 on average) were 15% off, and 95% had the right sign. So rev-vdW-DF2 missed our pass mark (0.5 eV and 15%). For 3 that burn two precursors' ligands, the mean absolute error was 5.53 eV (8.9% of the mean size) in rev-vdW-DF2, 4.46 (7.1%) in r²SCAN+rVV10, 5.67 (9.1%) in optB88-vdW and 4.88 (7.8%) in RPBE. So rev-vdW-DF2 missed our pass mark (the same).", "Against 15 barriers of small molecules on Ru, Rh, Ir and NiAl, derived from measurements (three are those of functionals that match molecular beams, one of them RPBE), the mean absolute error was 0.41 eV (46% of the mean size) in rev-vdW-DF2, 0.50 (55%) in r²SCAN+rVV10, 0.35 (39%) in optB88-vdW and 0.16 (18%) in RPBE. On average rev-vdW-DF2 put the 7 from the gas 0.56 eV (77%) too low, the 5 splittings on the surface 0.29 eV (31%) too low and the 3 recombinations 0.28 eV (22%) too high. In rev-vdW-DF2, 29 differences between them of over 0.2 eV (0.87 on average) were 58% off, and 86% had the right sign. So rev-vdW-DF2 missed our pass mark (0.2 eV and 25%, with differences under 50% off and 85% right in sign). RPBE met it. Trends between faces are barely tested. No measured case had a halogen, a precursor or a large ligand, or was on Mo or a silicide.", "Against 9 binding energies of H, O and small molecules on Ru, Rh and Ir, derived from measurements, the mean absolute error was 0.33 eV (29% of the mean size) in rev-vdW-DF2, 0.49 (43%) in r²SCAN+rVV10, 0.33 (29%) in optB88-vdW and 0.29 (25%) in RPBE. In rev-vdW-DF2, all of them were too strong. RPBE's error is mostly that of NH₃ and two alkanes, which it binds too weakly or not at all. In rev-vdW-DF2, 7 differences between them of over 0.2 eV (0.61 on average) were 25% off, and 100% had the right sign. So rev-vdW-DF2 missed our pass mark (0.2 eV and 25%, with differences under 50% off and 85% right in sign). Trends between faces are barely tested. No measured case had a halogen, a precursor or a large ligand, or was on Mo or a compound."], "this_network": {"fragments": 25, "steps": {"with a saddle": 29, "with no saddle on their lowest proposed path": 1, "dropped, since a fragment of theirs falls apart by itself": 2, "left out for want of a value": 1}, "layers": 7, "left_out": ["SiCl* + H* → HCl* + Si*"]}, "how_steps_are_given": "Each functional's list is the reaction energy and the barrier (electronic, in eV), and log10 of the rate constant per second at 200, 300 and 400 °C. All are for the bare face, and count from reactants that lie apart, so crowding changes them. A rate is the constant times each reactant's coverage, and a landing's is for one site at its dose's pressure. The bonds and the prefactor are rev-vdW-DF2's, and the prefactor goes with the electronic barrier at 300 °C. The lists of fastest steps rank only scissions, chosen transfers and desorption, and not additions or most other reverse steps, which may be faster.", "cycle": {"simulation": "rev-vdW-DF2's at 525 °C", "outcome": "self-limited growth, off the film's composition", "its last cycle's balance for each Hf atom, to two figures, without traces but with side reactions, which an endless supply of gas can make huge": "HfCl4(g) + 74 SiH2Cl2(g) → HfSi2(s) + 72 SiCl2(g) + 70 H2(g) + 8.1 HCl(g)", "route": "One closed route along that cycle's net flows, for one unit of HfSi2. Others run beside it, so its net reaction needn't be the balance.", "net": {"reaction": "HfCl4(g) + 4 SiH2Cl2(g) → HfSi2(s) + 2 SiCl2(g) + 8 HCl(g)", "electronic energy, and free energy at 200, 300 and 400 °C with each gas at 1 bar, in eV": {"rev-vdW-DF2": [9.39, 6.11, 5.47, 4.83], "r²SCAN+rVV10": [10.55, 7.26, 6.63, 5.99], "optB88-vdW": [10.11, 6.82, 6.19, 5.55], "RPBE": [9.49, 6.2, 5.57, 4.93]}, "agreement": "The functionals agree on the sign at 300 °C, where they differ by up to 1.16 eV, or 19% of its mean size."}, "doses": [{"dose": "HfCl4", "sum": "HfCl4(g) + 3 Si* → HfSi(s) + 2 SiCl2(g)", "steps": [{"step": "HfCl4(g) → HfCl4*", "rev-vdW-DF2": [-2.69, 0.0, 3.7, 3.6, 3.6], "r²SCAN+rVV10": [-2.87, 0.0, 3.7, 3.6, 3.6], "optB88-vdW": [-2.71, 0.0, 3.7, 3.6, 3.6], "RPBE": [-1.09, 0.0, 3.7, 3.6, 3.6]}, {"step": "HfCl4* → HfCl3* + Cl*", "rev-vdW-DF2": [0.08, 0.4, 8.4, 9.2, 9.7], "r²SCAN+rVV10": [0.07, 0.42, 8.2, 9.0, 9.5], "optB88-vdW": [0.05, 0.38, 8.7, 9.4, 9.8], "RPBE": [-0.21, 0.44, 8.0, 8.8, 9.4], "bonds_at_the_saddle": "Hf–Cl 3.12 Å", "log10_prefactor": 12.7}, {"step": "HfCl3* → HfCl2* + Cl*", "rev-vdW-DF2": [0.56, 0.81, 3.7, 5.1, 6.2], "r²SCAN+rVV10": [0.69, 0.95, 2.1, 3.9, 5.1], "optB88-vdW": [0.57, 0.85, 3.2, 4.8, 5.9], "RPBE": [0.62, 1.06, 1.0, 3.0, 4.4], "bonds_at_the_saddle": "Hf–Cl 3.42 Å", "log10_prefactor": 12.3}, {"step": "HfCl2* → HfCl* + Cl*", "rev-vdW-DF2": [1.06, 1.35, -1.1, 1.4, 3.1], "r²SCAN+rVV10": [1.22, 1.5, -2.7, 0.1, 2.0], "optB88-vdW": [1.03, 1.35, -1.1, 1.4, 3.1], "RPBE": [0.99, 1.22, 0.3, 2.6, 4.2], "bonds_at_the_saddle": "Hf–Cl 3.23 Å", "log10_prefactor": 13.3}, {"step": "HfCl* → Hf* + Cl*", "rev-vdW-DF2": [0.97, 1.15, 0.5, 2.6, 4.1], "r²SCAN+rVV10": [1.14, 1.3, -1.2, 1.2, 2.9], "optB88-vdW": [0.94, 1.16, 0.4, 2.5, 4.0], "RPBE": [0.93, 1.25, -0.6, 1.7, 3.4], "bonds_at_the_saddle": "Hf–Cl 3.28 Å", "log10_prefactor": 12.7}, {"step": "Hf* → Hf(s)", "reaction_energy_eV": {"rev-vdW-DF2": -1.46, "r²SCAN+rVV10": -1.71, "optB88-vdW": -1.49, "RPBE": -1.51}}, {"step": "1/2 Hf(s) + Si* → 1/2 HfSi2(s)", "times": "2", "reaction_energy_eV": {"rev-vdW-DF2": -0.97, "r²SCAN+rVV10": -1.07, "optB88-vdW": -0.96, "RPBE": -0.96}}, {"step": "HfSi2(s) → HfSi(s) + Si*", "reaction_energy_eV": {"rev-vdW-DF2": 0.21, "r²SCAN+rVV10": 0.19, "optB88-vdW": 0.21, "RPBE": 0.19}}, {"step": "Cl* + Si* → SiCl*", "times": "2", "rev-vdW-DF2": [0.46, 0.61, 5.9, 7.1, 7.8], "r²SCAN+rVV10": [0.58, 0.75, 4.4, 5.8, 6.8], "optB88-vdW": [0.44, 0.62, 5.8, 6.9, 7.7], "RPBE": [0.55, 0.74, 4.5, 5.9, 6.8], "bonds_at_the_saddle": "Si–Cl 2.59 Å", "log10_prefactor": 12.4}, {"step": "SiCl* + Cl* → SiCl2*", "times": "2", "rev-vdW-DF2": [0.29, 0.39, 8.6, 9.3, 9.8], "r²SCAN+rVV10": [0.3, 0.48, 7.7, 8.5, 9.2], "optB88-vdW": [0.36, 0.42, 8.2, 9.0, 9.5], "RPBE": [0.42, 0.53, 7.1, 8.1, 8.8], "bonds_at_the_saddle": "Si–Cl 2.88 Å", "log10_prefactor": 12.7}, {"step": "SiCl2* → SiCl2(g)", "times": "2", "rev-vdW-DF2": [2.66, 2.66, -10.6, -5.8, -2.5], "r²SCAN+rVV10": [2.86, 2.86, -12.6, -7.5, -4.0], "optB88-vdW": [2.62, 2.62, -10.1, -5.4, -2.2], "RPBE": [1.68, 1.68, -0.1, 2.8, 4.8], "log10_prefactor": 17.6}]}, {"dose": "SiH2Cl2", "sum": "HfSi(s) + 4 SiH2Cl2(g) → HfSi2(s) + 8 HCl(g) + 3 Si*", "steps": [{"step": "SiH2Cl2(g) → SiH2Cl2*", "times": "4", "rev-vdW-DF2": [-1.74, 0.0, 4.9, 4.9, 4.8], "r²SCAN+rVV10": [-1.76, 0.0, 4.9, 4.9, 4.8], "optB88-vdW": [-1.7, 0.0, 4.9, 4.9, 4.8], "RPBE": [-0.65, 0.0, 4.9, 4.9, 4.8]}, {"step": "SiH2Cl2* → SiH2Cl* + Cl*, with no saddle by assumption", "times": "4", "note": "Many starts of SiH2Cl2* fell apart as they relaxed on the learned potential PET-MAD, so the simulation lets it split and rejoin with no saddle, beside any path that has one. DFT didn't test that.", "reaction_energy_eV": {"rev-vdW-DF2": -0.52, "r²SCAN+rVV10": -0.52, "optB88-vdW": -0.59, "RPBE": -0.63}}, {"step": "SiH2Cl* → SiHCl* + H*", "times": "4", "rev-vdW-DF2": [0.04, 0.31, 10.2, 10.8, 11.1], "r²SCAN+rVV10": [0.04, 0.3, 10.4, 10.9, 11.2], "optB88-vdW": [0.07, 0.37, 9.6, 10.2, 10.7], "RPBE": [0.07, 0.32, 10.2, 10.7, 11.1], "bonds_at_the_saddle": "Si–H 2.02 Å", "log10_prefactor": 13.5}, {"step": "SiHCl* → SiH* + Cl*", "times": "4", "rev-vdW-DF2": [-0.16, 0.04, 12.3, 12.3, 12.4], "r²SCAN+rVV10": [-0.12, 0.13, 11.3, 11.5, 11.7], "optB88-vdW": [-0.21, 0.07, 12.0, 12.1, 12.2], "RPBE": [-0.19, 0.16, 11.1, 11.4, 11.5], "bonds_at_the_saddle": "Si–Cl 2.74 Å", "log10_prefactor": 12.7}, {"step": "SiH* → Si* + H*", "times": "4", "rev-vdW-DF2": [-0.11, 0.29, 10.8, 11.2, 11.5], "r²SCAN+rVV10": [-0.16, 0.29, 10.7, 11.1, 11.5], "optB88-vdW": [-0.02, 0.39, 9.7, 10.3, 10.8], "RPBE": [-0.07, 0.35, 10.1, 10.7, 11.1], "bonds_at_the_saddle": "Si–H 1.92 Å", "log10_prefactor": 13.7}, {"step": "HfSi(s) + Si* → HfSi2(s)", "reaction_energy_eV": {"rev-vdW-DF2": -0.21, "r²SCAN+rVV10": -0.19, "optB88-vdW": -0.21, "RPBE": -0.19}}, {"step": "Cl* + H* → HCl(g)", "times": "8", "note": "No minimum was found for HCl*, whose pieces stand for it.", "rev-vdW-DF2": [1.99, 1.99, -5.9, -2.2, 0.3], "r²SCAN+rVV10": [2.1, 2.1, -7.0, -3.1, -0.4], "optB88-vdW": [2.07, 2.07, -6.7, -2.9, -0.2], "RPBE": [1.53, 1.53, -0.9, 1.9, 3.8], "log10_prefactor": 15.3}]}]}, "competing_reactions": {"fastest_steps_of_each_reactant_and_ligand": {"HfCl4*": [{"step": "HfCl4* → HfCl3* + Cl*", "values": "as above"}, {"step": "HfCl4* + SiH3* → HfCl3* + SiH3Cl*", "rev-vdW-DF2": [0.5, 0.88, 3.3, 5.0, 6.2], "r²SCAN+rVV10": [0.53, 1.01, 2.0, 3.9, 5.3], "optB88-vdW": [0.53, 0.82, 4.0, 5.5, 6.6], "RPBE": [0.3, 1.02, 1.9, 3.8, 5.2], "bonds_at_the_saddle": "Hf–Cl 3.21 Å, Cl–Si 3.08 Å", "log10_prefactor": 12.8}, {"step": "HfCl4* + Si* → HfCl3* + SiCl*", "rev-vdW-DF2": [0.54, -3.3, -0.5, 1.4], "r²SCAN+rVV10": [0.65, 1.63, -4.8, -1.8, 0.3], "optB88-vdW": [0.49, 1.49, -3.3, -0.6, 1.4], "RPBE": [0.34, 1.53, -3.7, -0.9, 1.1], "bonds_at_the_saddle": "Hf–Cl 3.77 Å, Cl–Si 2.15 Å", "log10_prefactor": 12.5}, {"step": "HfCl4* → HfCl4(g)", "rev-vdW-DF2": [2.69, 2.69, -10.3, -5.5, -2.2], "r²SCAN+rVV10": [2.87, 2.87, -12.2, -7.1, -3.5], "optB88-vdW": [2.71, 2.71, -10.5, -5.6, -2.3], "RPBE": [1.09, 1.09, 6.8, 8.6, 9.8], "log10_prefactor": 18.2}], "SiH2Cl2*": [{"step": "SiH2Cl2* → SiH2Cl* + Cl*, with no saddle by assumption", "values": "as above"}, {"step": "SiH2Cl2* → SiHCl2* + H*", "rev-vdW-DF2": [-0.18, 0.2, 11.5, 11.8, 12.0], "r²SCAN+rVV10": [-0.14, 0.21, 11.4, 11.7, 11.9], "optB88-vdW": [-0.2, 0.22, 11.3, 11.6, 11.9], "RPBE": [-0.15, 0.23, 11.2, 11.6, 11.8], "bonds_at_the_saddle": "Si–H 1.95 Å", "log10_prefactor": 13.6}, {"step": "SiH2Cl2* → SiH2Cl* + Cl*", "rev-vdW-DF2": [-0.52, 0.19, 10.7, 11.0, 11.2], "r²SCAN+rVV10": [-0.52, 0.16, 11.0, 11.3, 11.5], "optB88-vdW": [-0.59, 0.23, 10.3, 10.7, 10.9], "RPBE": [-0.63, 0.09, 11.8, 11.9, 12.0], "bonds_at_the_saddle": "Cl–Si 2.64 Å", "log10_prefactor": 12.7}, {"step": "SiH2Cl2* → SiH2Cl2(g)", "rev-vdW-DF2": [1.74, 1.74, -1.2, 1.9, 4.0], "r²SCAN+rVV10": [1.76, 1.76, -1.4, 1.7, 3.9], "optB88-vdW": [1.7, 1.7, -0.8, 2.2, 4.3], "RPBE": [0.65, 0.65, 10.4, 11.5, 12.2], "log10_prefactor": 17.2}]}, "the_precursor_alone": {"about": "One dose and purge of the precursor on the clean face at 400 °C, in rev-vdW-DF2's simulation.", "gases_given_off_less_taken_up_per_nm2": {"HfCl4(g)": -1.1}, "left_on_each_nm2": {"Cl*": 0.98, "HfCl3*": 0.97, "HfCl4*": 0.098, "Si*": 0.06}, "one_of_its_routes": "HfCl4(g) → HfCl3* + Cl*", "steps": [{"step": "HfCl4(g) → HfCl4*", "values": "as above"}, {"step": "HfCl4* → HfCl3* + Cl*", "values": "as above"}]}, "by_thermodynamics": {"about": "Each reactant's most favourable overall reaction by itself or with the film, whatever its rate, among the calculated solids and this network's gases, by rev-vdW-DF2's free energy at 300 °C.", "HfCl4": "none", "SiH2Cl2": {"reaction": "2 HfSi(s) + SiH2Cl2(g) → 3/2 HfSi2(s) + 1/2 HfCl4(g) + H2(g)", "electronic energy, and free energy at 200, 300 and 400 °C with each gas at 1 bar, in eV": {"rev-vdW-DF2": [-0.73, -1.0, -1.05, -1.1], "r²SCAN+rVV10": [-0.57, -0.84, -0.89, -0.94], "optB88-vdW": [-0.7, -0.97, -1.02, -1.07], "RPBE": [-0.59, -0.87, -0.92, -0.97]}, "agreement": "The functionals agree on the sign at 300 °C, where they differ by up to 0.16 eV, or 16% of its mean size."}}, "decomposition_in_the_gas": {"method": "Single points in Gaussian bases in our DFT code, on PBE0-D3(BJ) structures, for the single steps that a search with the learned potential OrbMol-v2 found likeliest. Saddles have transition-state theory's rates, and bonds that break without one a ceiling, from rejoining at every collision. The rates are for 10 Pa of the vapour in 100 Pa of N2, and are forward ones alone, so less is lost where the products rejoin. Surfaces, chains and routes of several steps aren't counted, and can be far faster. Against 5 measured rates of silanes' and aluminium alkyls' eliminations at high pressure, the rates were off by a mean factor of 18.1 in ωB97M-V, 19.8 in PBE0-D3(BJ) and 86.0 in r²SCAN-D4. As free-energy barriers, in ωB97M-V, 8 differences between them of over 0.2 eV (0.68 on average) were 29% off, and 100% had the right sign. So ωB97M-V missed our pass mark (tenfold, with differences under 50% off and 85% right in sign). No transition metal's rate was checked, nor the slowing at low pressure. These rates aren't in the simulation.", "HfCl4": {"fastest_at_400_°C": "HfCl4 → HfCl3 + Cl", "log10 of a ceiling on the calculated channels' forward rate per second at 200, 300 and 400 °C": {"ωB97M-V": [-38.3, -28.7, -22.1], "PBE0-D3(BJ)": [-37.9, -28.4, -21.9], "r²SCAN-D4": [-38.5, -28.9, -22.3], "ωB97M(2)": [-38.2, -28.6, -22.1], "CCSD(T)": [-38.0, -28.5, -22.0]}}, "SiH2Cl2": {"fastest_at_400_°C": "SiH2Cl2 → SiHCl + HCl", "log10 of the calculated channels' forward rate per second at 200, 300 and 400 °C": {"ωB97M-V": [-18.9, -13.3, -9.4], "PBE0-D3(BJ)": [-17.4, -12.1, -8.4], "r²SCAN-D4": [-18.2, -12.7, -8.9], "ωB97M(2)": [-19.7, -14.0, -10.0], "CCSD(T)": [-19.3, -13.6, -9.7]}}}}, "simulated_growth": {"about": "Simulated every 25 °C. Growth is the metal's atoms a nm² in the last cycle, and counts from 0.15. It's unlimited, as in chemical vapour deposition, if it's over 30 or if a dose of the precursor by itself still deposits over a quarter as much after 200 to 1,900 s of it, on the shared steps, which lack any traps or routes that this cycle's add. That deposit may then still be changing, by tenfold or more. What one reactant deposits otherwise is named at about that share, and etching is a net loss of the metal. Such rates assume an endless supply of gas. Self-limited growth needn't be saturated, since the cycle may clear the residues that stop a reactant by itself. A window is where growth is self-limited, the metal's share of the deposit is within 9 at.% of the film's, the precursor doesn't go on depositing with its residues, and no foreign solid is named. One is named only if it's favoured at the end of every dose (in unlimited growth, of the precursor's), among the elements and the incomplete set of compounds, nearly all binary, that were calculated. The face also has to hold over one atom a nm² of each of its foreign elements, even if only in whole ligands, so a solid may be favoured within a window too. Of several, the one that gains most for each of its atoms is named, though another may be more stable. All four functionals put every checked deposition from a halide, a carbonyl or RuO4 too far uphill, by about half of its enthalpy's mean size, so a lack of growth, or etching, may be false even where they agree.", "rev-vdW-DF2": {"outcomes": {"50 to 500 °C": "no growth of HfSi", "525 to 650 °C": "self-limited growth, off the film's composition"}, "°C": [100, 150, 200, 250, 300, 350, 400], "Hf in a cycle": [0, 0, 0, 0, 0, 0, 0], "Si in a cycle": [0, 0, 0, 0, 0, 0, 0], "Hf from the precursor alone": [0, 0, 0, 0, 0, 0, 0], "at_400_°C_where_the_cycles_give_no_growth": {"left_on_each_nm2": {"Si*": 18, "Cl*": 3.7}, "most_limiting_step": "HfCl* → Hf* + Cl*, in the dose and purge of HfCl4. Its barrier on the bare face is 1.15 eV. Made ten times faster both ways, it raises the growth a few cycles later from 1.7e-06 to 1.7e-05, the most of 17 tried that pile up no residue. Over the last 20 of 200 more cycles the mean growth is 1.8e-05 with that haste, and 1.8e-06 without. It makes a bare adatom, which real growth may not need."}}, "r²SCAN+rVV10": {"outcomes": {"50 to 575 °C": "no growth of HfSi", "600 to 650 °C": "self-limited growth, off the film's composition"}, "°C": [100, 150, 200, 250, 300, 350, 400], "Hf in a cycle": [0, 0, 0, 0, 0, 0, 0], "Si in a cycle": [0, 0, 0, 0, 0, 0, 0], "Hf from the precursor alone": [0, 0, 0, 0, 0, 0, 0], "at_400_°C_where_the_cycles_give_no_growth": {"left_on_each_nm2": {"Si*": 16, "Cl*": 3.8}}}, "optB88-vdW": {"outcomes": {"50 to 550 °C": "no growth of HfSi", "575 to 650 °C": "self-limited growth, off the film's composition"}, "°C": [100, 150, 200, 250, 300, 350, 400], "Hf in a cycle": [0, 0, 0, 0, 0, 0, 0], "Si in a cycle": [0, 0, 0, 0, 0, 0, 0], "Hf from the precursor alone": [0, 0, 0, 0, 0, 0, 0], "at_400_°C_where_the_cycles_give_no_growth": {"left_on_each_nm2": {"Si*": 16, "Cl*": 3.7}, "most_limiting_step": "HfCl* → Hf* + Cl*, in the dose and purge of HfCl4. Its barrier on the bare face is 1.16 eV. Made ten times faster both ways, it raises the growth a few cycles later from 2.1e-07 to 1.9e-06, the most of 23 tried that pile up no residue. Over the last 20 of 200 more cycles the mean growth is 2e-06 with that haste, and 1.9e-07 without. It makes a bare adatom, which real growth may not need."}}, "RPBE": {"outcomes": {"50 to 650 °C": "no growth of HfSi"}, "°C": [100, 150, 200, 250, 300, 350, 400], "Hf in a cycle": [0, 0, 0, 0, 0, 0, 0], "Si in a cycle": [0, 0, 0, 0, 0, 0, 0], "Hf from the precursor alone": [0, 0, 0, 0, 0, 0, 0], "at_400_°C_where_the_cycles_give_no_growth": {"left_on_each_nm2": {"Si*": 15, "Cl*": 1.0}}}, "rev-vdW-DF2, if every adsorbate crowds every other": {"50 to 650 °C": "no growth of HfSi"}, "rev-vdW-DF2, if a metal atom can join or leave the film with one halogen, as at a kink": {"50 to 450 °C": "no growth of HfSi", "475 to 650 °C": "self-limited growth, off the film's composition"}}, "one_simulated_cycle": {"about": "Cycle 13 of rev-vdW-DF2's simulation at 525 °C, on each nm². Only the largest amounts are given.", "doses": [{"dose": "HfCl4", "gases_given_off_less_taken_up": {"SiCl2(g)": 1.7, "HfCl4(g)": -0.6}, "left_after_its_purge": {"Si*": 15, "Cl*": 0.36, "HfCl3*": 0.27}, "change_in_solids": {"HfSi(s)": 0.55, "HfSi2(s)": -0.28}}, {"dose": "SiH2Cl2", "gases_given_off_less_taken_up": {"SiH2Cl2(g)": -24, "H2(g)": 23, "SiCl2(g)": 22, "HCl(g)": 2.6, "HfCl4(g)": 0.28, "SiH3Cl(g)": 0.012}, "left_after_its_purge": {"Si*": 17, "Cl*": 2.2}, "change_in_solids": {"HfSi2(s)": 0.6, "HfSi(s)": -0.55}}]}, "simulated_window_up_to_400_°C": {"rev-vdW-DF2": "none", "r²SCAN+rVV10": "none", "optB88-vdW": "none", "RPBE": "none", "agreement": "No functional has one.", "rev-vdW-DF2, if every adsorbate crowds every other": "none", "rev-vdW-DF2, if the steps whose tops weren't found have no barrier": "none", "rev-vdW-DF2, if a metal atom can join or leave the film with one halogen, as at a kink": "none"}}